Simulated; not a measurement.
{"formula": "Pd3Se8", "space_group": "R-3", "property": "plasma frequency and Fermi velocity", "method": {"name": "r²SCAN", "program": "The DFT code and BoltzTraP2 26.3.1", "known_error": "In our tests on 28 metals, its plasma frequencies missed the measured ones by 13% in the median and were mostly too high, most of all in the magnets Fe and FeSn, at 1.7 and 2.6 times the measured."}, "notes": ["BoltzTraP2 interpolated the bands from 1136 irreducible k-points. The sums over the Fermi surface are at 300 K, without spin–orbit coupling. The plasma frequency is Drude's, unscreened. All electrons are taken to have one mean free path λ, which isn't calculated. Correlations that make electrons heavier are left out."], "values": {"plasma_frequency_eV": 2.85, "rms_fermi_velocity_1e5_m_per_s": 3.34, "resistivity_times_mean_free_path_1e-16_ohm_m2": 23.4, "lowest_plasma_frequency_eV": 2.76, "highest_plasma_frequency_eV": 2.89, "resistivity_times_mean_free_path_along_best_axis_1e-16_ohm_m2": 22.7, "resistivity_times_mean_free_path_along_worst_axis_1e-16_ohm_m2": 24.9}, "structure": {"cell": {"a": 8.878, "c": 10.407}, "sites": [["Pd", "9d", 0.5, 0, 0.5], ["Se", "6c", 0, 0, 0.1126], ["Se", "18f", 0.0232, 0.264, 0.3718]], "relaxed_in": "r²SCAN", "starting_structure": "a calculated one, made by putting other elements into a structure from the Materials Project or the Crystallography Open Database and relaxing it with the learned potential PET-OMat"}, "ground_state": {"method": "r²SCAN", "program": "dft", "energy_above_hull_meV_per_atom": 32, "magnetic_order": "none"}, "notes_on_the_results": {"notes": ["The plasma frequency is 2.89 eV in the ab plane and 2.76 along c, with a root mean square of 2.85. On their own k-mesh, these sums have 0.60 states per eV and atom at the Fermi level.", "The resistivity times λ is 22.7 × 10⁻¹⁶ Ω m² in the ab plane and 24.9 along c, with a harmonic mean of 23.4."]}, "run_times": {"this_property": ["r²SCAN single point with band energies, 7 runs (11 atoms, 196 k-points): from 10 s (bands at 59 k-points) to 63 s (bands at 1,136 k-points) on 16 vCPUs (AMD EPYC), summing to 3.0 min.", "BoltzTraP2, band interpolation and Boltzmann transport, 4 runs (11 atoms, 6 bands): from 3 s (59 irreducible k-points) to 8 s (1,136 irreducible k-points) on 4 vCPUs (AMD EPYC), summing to 20 s.", "Together these used 50 vCPU-minutes."]}}